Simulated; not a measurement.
{"formula": "Ca3CdSe4", "space_group": "P4/mmm", "property": "relaxed structure and formation energy", "method": {"name": "r²SCAN+rVV10", "program": "dft"}, "notes": ["A learned potential took the relaxation's first steps, and DFT finished it. No distortion of lower symmetry was looked for, except any that an order of spins or orbitals brings, so the crystal may be unstable against one.", "The hull is built from a list of measured and predicted phases of these elements, in the same method. Most of those were relaxed by a learned potential and then loosely by DFT, which in a few left the potential's cell as it was.", "A label such as Ca1 counts that element's sites, in the structure's order.", "The formation energy is relative to fcc Ca, hcp Cd and trigonal Se.", "Our list of phases has no other structure of this formula, so none was compared.", "The gap in r²SCAN+rVV10 is typically 20 to 30% too narrow, by our tests."], "values": {"formation_energy_eV_per_atom": -1.901, "energy_above_hull_meV_per_atom": 33, "cohesive_energy_eV_per_atom": 4.25, "band_gap_eV": 1.53, "gap_is_direct": false, "least_direct_gap_eV": 1.71, "density_g_per_cm3": 4.55, "volume_Å3_per_atom": 25.01, "magnetic_order": "none", "dimensions_of_bonding": 3, "is_polar": false, "nearest_neighbours_Å": {"Cd–Se": 2.86, "Ca–Se": 2.88}, "neighbours": {"Ca1": "6 Se (4 at 2.93 and 2 at 2.98 Å) [CaSe₆ octahedron]", "Ca2": "6 Se (1 at 2.88, 4 at 2.93 and 1 at 2.97 Å) [CaSe₆ octahedron]", "Cd": "6 Se (2 at 2.86 and 4 at 2.93 Å) [CdSe₆ octahedron]", "Se1": "6 Ca (4 at 2.93 and 2 at 2.97 Å)", "Se2": "2 Ca at 2.88 Å and 4 Cd at 2.93 Å", "Se3": "1 Cd at 2.86 Å and 5 Ca (4 at 2.93 and 1 at 2.98 Å)"}, "lowest_mixture_of_other_formulas": [{"formula": "CaSe", "space_group": "Fm-3m", "share_of_atoms": 0.75, "formation_energy_eV_per_atom": -2.337, "structure_is_from": "the Materials Project"}, {"formula": "CdSe", "space_group": "P6_3mc", "share_of_atoms": 0.25, "formation_energy_eV_per_atom": -0.726, "structure_is_from": "the Materials Project"}], "energy_above_that_mixture_meV_per_atom": 33}, "structure": {"cell": {"a": 4.138, "c": 11.686}, "sites": [["Ca", "1a", 0, 0, 0], ["Ca", "2h", 0.5, 0.5, 0.2538], ["Cd", "1b", 0, 0, 0.5], ["Se", "1c", 0.5, 0.5, 0], ["Se", "1d", 0.5, 0.5, 0.5], ["Se", "2g", 0, 0, 0.255]], "relaxed_in": "r²SCAN+rVV10", "before_relaxation": {"source": "a calculated one from the Alexandria database", "space_group": "P4/mmm", "cell": {"a": 4.181, "c": 11.827}, "sites": [["Ca", "1a", 0, 0, 0], ["Ca", "2h", 0.5, 0.5, 0.2534], ["Cd", "1b", 0, 0, 0.5], ["Se", "1c", 0.5, 0.5, 0], ["Se", "1d", 0.5, 0.5, 0.5], ["Se", "2g", 0, 0, 0.2543]]}}, "notes_on_the_results": {"notes": ["Through its 6 Se, Ca1 shares edges with 12 Ca, and corners with 4 Ca (Ca–Se–Ca 180°) and 2 Cd. Through its 6 Se, Ca2 shares edges with 8 Ca and 4 Cd, and corners with 6 Ca (Ca–Se–Ca 179 to 180°). Through its 6 Se, Cd shares edges with 8 Ca and 4 Cd, and corners with 2 Ca and 4 Cd (Cd–Se–Cd 180°).", "No moments survive from a start with parallel spins.", "The band gap is indirect, from X to Γ. The least direct gap lies at Γ."], "on_the_method": {"known_error": "On compounds with a large volume per atom in our tests, it missed measured formation enthalpies by 0.06 eV per atom and volumes by 1.7% on average. Its competing phases and elements may have used any of our builds. Put on one zero, their energies agreed within 0.13 meV per atom in nine of ten, but about one magnetic run in fifty ended in another state."}}, "run_times": {"relaxation_and_ground_state": ["The learned potential PET-MAD, first guess at the structure, which DFT may not use (8 atoms): 7 s on 4 vCPUs (AMD EPYC).", "r²SCAN+rVV10 single point, 2 runs (8 atoms): 14 s (50 k-points, spin-polarised) and 21 s (196 k-points) on 4 vCPUs (Intel Xeon).", "r²SCAN+rVV10 relaxation (8 atoms, 50 k-points, 5 steps): 17 s on 4 vCPUs (Intel Xeon).", "r²SCAN+rVV10 single point with band energies, 2 runs (8 atoms, 50 k-points): 14 s (bands at 11 k-points) and 22 s (bands at 41 k-points) on 4 vCPUs (Intel Xeon).", "Together these used 6.3 vCPU-minutes."]}}